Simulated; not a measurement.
{"formula": "BaCa3Al8", "space_group": "P3m1", "property": "plasma frequency and Fermi velocity", "method": {"name": "r²SCAN", "program": "The DFT code and BoltzTraP2 26.3.1", "known_error": "In our tests on 28 metals, its plasma frequencies missed the measured ones by 13% in the median and were mostly too high, most of all in the magnets Fe and FeSn, at 1.7 and 2.6 times the measured."}, "notes": ["BoltzTraP2 interpolated the bands from 1887 irreducible k-points. The sums over the Fermi surface are at 300 K, without spin–orbit coupling. The plasma frequency is Drude's, unscreened. All electrons are taken to have one mean free path λ, which isn't calculated. Correlations that make electrons heavier are left out."], "caution": "The crystal's structure or ground state is in some doubt; see the notes after the results.", "values": {"plasma_frequency_eV": 4.16, "rms_fermi_velocity_1e5_m_per_s": 5.7, "resistivity_times_mean_free_path_1e-16_ohm_m2": 17.2, "lowest_plasma_frequency_eV": 3.46, "highest_plasma_frequency_eV": 4.47, "resistivity_times_mean_free_path_along_best_axis_1e-16_ohm_m2": 15.2, "resistivity_times_mean_free_path_along_worst_axis_1e-16_ohm_m2": 23.3}, "structure": {"cell": {"a": 5.747, "c": 9.429}, "sites": [["Ba", "1a", 0, 0, 0], ["Ca", "1a", 0, 0, 0.368], ["Ca", "1b", "1/3", "2/3", 0.5017], ["Ca", "1b", "1/3", "2/3", 0.8648], ["Al", "1c", "2/3", "1/3", 0.4398], ["Al", "1c", "2/3", "1/3", 0.9345], ["Al", "3d", 0.4973, 0.5027, 0.1943], ["Al", "3d", 0.8347, 0.1653, 0.677]], "relaxed_in": "r²SCAN", "starting_structure": "a calculated one from the Alexandria database"}, "ground_state": {"method": "r²SCAN", "program": "dft", "energy_above_hull_meV_per_atom": 59, "magnetic_order": "none"}, "notes_on_the_results": {"notes": ["The plasma frequency is 4.47 eV in the ab plane and 3.46 along c, with a root mean square of 4.16. On their own k-mesh, these sums have 0.46 states per eV and atom at the Fermi level.", "The resistivity times λ is 15.2 × 10⁻¹⁶ Ω m² in the ab plane and 23.3 along c, with a harmonic mean of 17.2.", "The remaining notes are on the crystal's structure and ground state.", "Another structure of this formula, one from Alexandria in space group R3m, lies 14 meV per atom below the crystal."]}, "run_times": {"this_property": ["r²SCAN single point with band energies, 9 runs (12 atoms, 240 k-points): from 6 s (bands at 40 k-points) to 46 s (bands at 320 k-points) on 16 vCPUs, summing to 3.0 min.", "BoltzTraP2, band interpolation and Boltzmann transport, 5 runs (12 atoms, 7 bands): from 4 s (40 irreducible k-points) to 25 s (1,887 irreducible k-points) on 4 vCPUs (AMD EPYC), summing to 47 s.", "Together these used 51 vCPU-minutes."]}}